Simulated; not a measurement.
{"formula": "NiAl5", "space_group": "I4/mcm", "property": "optical response and colour of a metal", "method": {"name": "r²SCAN", "program": "dft", "known_error": "In our tests on 21 metals, its reflectance near 633 nm missed the measured one by 4 percentage points in the median, but by 19 to 28 in copper, TiN and AuAl₂, and in an earlier test by 38 in VN."}, "notes": ["The spectrum is that of independent particles, without local fields or spin–orbit coupling. The free electrons' damping isn't calculated, but taken as 0.1 eV. The transitions between bands are smeared by 0.1 eV, and their lifetimes, which would smooth peaks and dips, are left out.", "A reflectance is a flat surface's at normal incidence, and the colour is that of its mirror reflection in daylight. They and ε are means over polarisations. The film is free-standing and has that mean ε, and the sunlight is AM1.5G. The sphere is far smaller than the wavelength, and a value for a range is a mean over photon energy.", "The lowest plasmon is taken as the first energy at which ε₁ rises through zero with an ε₂ under 2, or under 5 if that zero is sharp. The strongest peak of energy loss can lie far higher. Over 8 eV ε₁ often grazes zero, so the plasmon can be many eV wide, and another zero could have counted. Its energy hasn't been tested against measurement."], "structure": {"cell": {"a": 6.165, "c": 9.772}, "sites": [["Ni", "4a", 0, 0, 0.25], ["Al", "4c", 0, 0, 0], ["Al", "16l", 0.1544, 0.6544, 0.144]], "relaxed_in": "r²SCAN", "starting_structure": "a calculated one from the Alexandria database"}, "values": {"unscreened_plasma_energy_of_free_electrons_eV": 4.56, "least_unscreened_plasma_energy_over_polarisations_eV": 3.91, "polarisation_of_plasmon_and_onset": "along c", "lowest_plasmon_eV": 16.46, "interband_onset_eV": null, "reflectance_percent": {"450 nm": 71, "550 nm": 69, "633 nm": 67, "650 nm": 67}, "permittivity_at_633_nm": {"ε1": -3.7, "ε2": 39}, "interband_ε2": {"0.5 eV": 115, "0.75 eV": 63, "1 eV": 50, "1.25 eV": 42, "1.5 eV": 41, "2 eV": 38, "3 eV": 21, "5 eV": 5.8}, "plasmonic_quality_−ε1/ε2_at_633_nm": 0.09, "colour_CIELAB": {"L*": 86, "a*": 0, "b*": -2, "C*": 2}, "sunlight_absorbed_by_an_opaque_piece_percent": 32, "daylight_through_a_10_nm_film_percent": 10, "width_of_hyperbolic_range_eV": 0.0, "absorption_of_a_small_sphere_in_water_um2_per_um3": {"400 to 700 nm": 7.6, "700 to 1350 nm": 3.1}, "mean_interband_ε2_from_800_to_2500_nm": 58}, "ground_state": {"method": "r²SCAN", "program": "dft", "energy_above_hull_meV_per_atom": 26, "magnetic_order": "none"}, "notes_on_the_results": {"notes": ["The free electrons' plasma energy is 4.56 eV (3.9 across c and 5.6 along c). The plasmon is given for light polarised along c, where the crystal conducts best. With the transitions between bands, the lowest plasmon lies at 16.46 eV, where that polarisation's ε₁ rises through zero and ε₂, with the free electrons' part, is 0.25.", "For light polarised along c, the ε₂ of the transitions between bands is already over 1 at 0.3 eV, the lowest energy that is looked at, so no onset is given. A clear window, in which it stays under 1 just above the plasmon, is looked for only where the plasmon lies under 5 eV.", "At 633 nm, by axis, ε is 6.7 + 41i across c and −24 + 34i along c. Depending on the polarisation, it reflects 62% across c and 76% along c, a contrast of 13 points by the unrounded values.", "The absorption of a small sphere of it in water has no strong, clear peak between 0.5 and 5 eV, but rises to 53 μm² per μm³ by 5 eV. The sphere's plasmon needs ε₁ near −3.5 and a small ε₂.", "From 1.15 eV to 2.18 eV, ε₁ is negative for one polarisation and positive for another, and that is the widest of several such stretches. But to count as hyperbolic it has to be larger in size than ε₂ in both, and no such range is 0.05 eV wide. Within that stretch it comes nearest at 1.65 eV, where ε is 13 + 41i across c and −18 + 56i along c."]}, "run_times": {"this_property": ["r²SCAN single point with independent-particle optics (12 atoms, 7×7×7 k-mesh, 102 bands, k·p interpolation between the k-points): 66 s on 4 vCPUs (AMD EPYC)."]}}